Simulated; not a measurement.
{"material": "V₃B₂ on ZnO(0001)", "family": "contacts to zinc oxide and gallium oxide", "design": {"semiconductor": "ZnO", "face": "(0001)", "contact": "V3B2"}, "name": "V₃B₂ on ZnO(0001)", "semiconductor": "ZnO", "semiconductor_face": "(0001)", "contact": "V3B2", "contact_structure": "relaxed from COD 1510850", "contact_space_group": "P4/mbm", "spin": "none, so any magnetic order is left out", "terminating_element": null, "segregated_element": null, "method": "Periodic cells of alternating semiconductor and contact, each with two interfaces and its own orientation of the contact, which takes the strain. The learned potential PET-MAD chose each cell's endings and arrangement. Our DFT code then relaxed all but the semiconductor's middle in r²SCAN (PAW, 480 eV). A barrier joins r²SCAN's Fermi level to the bulk's HSE06 band edges through the electrostatic potential in that middle, with spin–orbit coupling in the valence edge. It is the named face's, and the interface energy is the mean of that face's and the opposite one's. The interface energy is against the bulk semiconductor and the strained contact, whose strain energy is the learned potential's, at the chemical potentials given, which are in the middle of any range that is left free, and against the pure element for any added atoms. That with no reservoir has each cell at the potentials that favour it least, of those that the two crystals allow. A relaxation has settled once its forces are under 0.12 eV/Å and the next step promises under 0.03 eV, or once they are under 0.35 eV/Å and two steps have gained under 0.03 eV.", "check_against_measurements": {"summary": "This method failed its comparison with measurements on such contacts. Against published electron barriers of 28 contacts on ZnO and β-Ga₂O₃, it was 0.57 eV off (root mean square), and 0.28 eV too low on average. The difference between two contacts was 0.75 eV off, which is worse than the 0.25 eV of predicting none, as it makes barriers vary with the metal far more than measured ones do. Compounds and interface energies are unchecked. That comparison came before the search was made to favour stoichiometric faces, and a rerun of most of its cases was still worse than predicting none. The calculated gaps of ZnO and β-Ga₂O₃ are only 2.50 and 4.19 eV, against a measured 3.35 (as quoted in Allen's thesis, University of Canterbury, 2008) and 4.88 (as quoted by Mock et al., Physical Review B 96, 245205, 2017), so hole barriers are probably too low. So these values are this method's, and aren't known to be a real contact's.", "properties": {}}, "notes": ["on this polar face the barrier is rough, as the potential's slope in the semiconductor's middle is followed in a straight line to the face", "every interface is clean and at 0 K; the search lets the outer 3 to 4 Å of each crystal mix, which for a reactive metal can take up most or all of the contact, as that may be only 11 Å thick", "the search is short and can miss the lowest arrangement, and the barriers have no image lowering or band bending", "the k-mesh is shifted to leave out the zone's centre, so states at a band's very edge aren't sampled; a negative barrier means that the Fermi level lies in the band, and its size is rough", "VASP supplied the band edges' small steps from the k-mesh to the true extrema, and the spin–orbit shift", "in choosing the cells, any more or less O than a stoichiometric face has was priced at whichever end of the semiconductor's range of chemical potentials favours it least", "the search could add or remove outer atoms, so the element that meets the contact needn't be the one that usually ends this face"], "caution": "Some of these results are doubtful; see the notes after them.", "electron_barrier_eV": -0.75, "hole_barrier_eV": 3.25, "hse06_band_gap_eV": 2.5, "interface_energy_J_per_m2": -0.73, "interface_energy_with_no_reservoir_J_per_m2": 1.87, "values_are": "means over the cells", "cells_without_a_result": 0, "barrier_standard_error_eV": 0.27, "barrier_standard_error_is": "from the 0.27 eV by which such a contact's cells usually scatter", "chemical_potentials_against_the_elements_eV": {"Zn": -1.64, "O": -1.64, "V": -0.66, "B": -0.99}, "cells": [{"contact_face": "(101)", "contact_strains_percent": [0.5, -1.6], "area_angstrom2": 36.3, "formula": "B16O38V27Zn32", "electron_barrier_eV": -0.75, "hole_barrier_eV": 3.25, "interface_energy_J_per_m2": -0.73, "rough_electron_barrier_at_the_opposite_face_eV": 0.93, "k_mesh": [6, 4, 1], "largest_force_eV_per_angstrom": 0.079, "relaxation_settled": true, "thickest_mixed_layer_angstrom": 0.5, "contact_atoms": 43, "contact_atoms_over_3.6_angstrom_from_the_semiconductors": 19, "structure_from_the_learned_potential": {"lattice_angstrom": [[0.0, 5.61, 0.0], [-6.478, 0.0, 0.0], [0.956, -1.705, 34.197]], "species": ["V", "V", "B", "V", "B", "V", "V", "B", "B", "O", "V", "V", "O", "V", "O", "O", "O", "Zn", "Zn", "Zn", "Zn", "O", "O", "O", "O", "Zn", "Zn", "Zn", "Zn", "O", "O", "O", "O", "Zn", "Zn", "Zn", "Zn", "O", "O", "O", "O", "Zn", "Zn", "Zn", "Zn", "O", "O", "O", "O", "Zn", "Zn", "Zn", "Zn", "O", "O", "O", "O", "Zn", "Zn", "Zn", "Zn", "O", "O", "O", "O", "Zn", "Zn", "Zn", "Zn", "O", "O", "O", "Zn", "Zn", "Zn", "Zn", "O", "O", "O", "O", "V", "O", "V", "O", "V", "B", "V", "B", "V", "V", "B", "V", "B", "V", "V", "B", "V", "B", "V", "V", "B", "V", "B", "V", "V", "B", "V", "B", "V", "V", "B", "V", "B"], "cartesian_positions_angstrom": [[-1.061, 0.247, -15.24], [-0.354, 3.069, -14.896], [-3.232, 5.46, -14.747], [-2.634, 2.033, -14.503], [-2.106, 4.274, -14.06], [-5.026, 1.108, -13.917], [-4.306, 3.771, -13.539], [-0.74, 1.427, -13.313], [-6.245, 2.766, -12.812], [-3.509, 2.112, -12.726], [-0.17, 4.946, -12.652], [-2.715, 0.218, -12.609], [-4.715, 5.347, -12.553], [-1.79, 3.01, -12.244], [-6.466, 5.478, -10.782], [-3.125, 0.144, -10.685], [-1.724, 2.805, -10.475], [-6.21, 1.928, -10.282], [-4.778, 4.444, -10.195], [-3.621, 1.995, -10.007], [-1.609, 4.801, -9.94], [-6.472, 1.861, -8.251], [-4.846, 4.686, -8.204], [-1.608, 4.679, -8.04], [-3.267, 1.863, -8.07], [-1.604, 2.756, -7.543], [-6.433, 0.032, -7.517], [-4.902, 2.826, -7.502], [-3.263, 5.607, -7.471], [-3.242, -0.002, -5.51], [-4.87, 2.812, -5.54], [0.009, 0.007, -5.549], [-1.614, 2.798, -5.556], [-4.863, 4.676, -4.894], [-0.007, 1.87, -4.898], [-1.61, 4.666, -4.917], [-3.239, 1.879, -4.911], [-4.858, 4.675, -2.929], [0.0, 1.87, -2.929], [-1.619, 4.675, -2.929], [-3.239, 1.87, -2.929], [-3.239, 0.0, -2.296], [-4.858, 2.805, -2.296], [0.0, 0.0, -2.296], [-1.619, 2.805, -2.296], [-3.239, 0.0, -0.316], [-4.858, 2.805, -0.316], [0.0, 0.0, -0.316], [-1.619, 2.805, -0.316], [-4.858, 4.675, 0.316], [0.0, 1.87, 0.316], [-1.619, 4.675, 0.316], [-3.239, 1.87, 0.316], [-4.858, 4.675, 2.296], [0.0, 1.87, 2.296], [-1.619, 4.675, 2.296], [-3.239, 1.87, 2.296], [-3.239, 0.0, 2.929], [-4.858, 2.805, 2.929], [0.0, 0.0, 2.929], [-1.619, 2.805, 2.929], [-3.248, -0.018, 4.909], [-4.872, 2.82, 4.937], [-0.008, 0.008, 4.917], [-1.595, 2.798, 4.944], [-4.875, 4.698, 5.533], [0.02, 1.846, 5.56], [-1.622, 4.686, 5.512], [-3.243, 1.858, 5.444], [-3.247, 1.842, 7.436], [-4.891, 4.735, 7.53], [-1.643, 4.678, 7.505], [-1.625, 2.776, 7.913], [-0.047, -0.071, 8.304], [-4.786, 2.846, 8.0], [-3.259, 5.625, 8.153], [-6.412, 1.806, 7.618], [-1.599, 2.525, 9.889], [-4.566, 3.408, 9.972], [-2.917, 5.77, 10.118], [0.163, 2.967, 10.512], [-0.477, 4.745, 10.191], [-2.231, 4.094, 10.952], [-5.655, 1.091, 11.044], [-1.728, 1.285, 11.342], [-4.435, 3.674, 11.406], [-3.956, 5.994, 11.69], [-3.342, 2.49, 12.17], [0.173, 5.014, 12.139], [-5.566, 2.166, 12.693], [-1.989, 5.296, 12.819], [-1.408, 3.145, 13.095], [-0.881, 0.965, 13.407], [-3.773, 4.16, 13.558], [-3.027, 1.332, 13.991], [-5.931, 3.807, 14.128], [-5.367, 5.963, 14.449], [-4.8, 2.542, 14.762], [-1.233, 4.951, 14.914], [-0.494, 2.154, 15.307], [-3.406, 5.328, 15.487], [-2.832, 3.154, 15.78], [-2.269, 0.97, 16.08], [-5.18, 4.166, 16.257], [-4.441, 1.358, 16.644], [-0.86, 3.785, 16.822], [-0.299, 5.96, 17.112], [0.26, 2.533, 17.412], [-2.651, 4.949, 17.585], [-1.912, 2.148, 17.97], [-4.822, 5.336, 18.177], [-4.262, 3.156, 18.474], [-3.698, 0.988, 18.734]]}, "structure_relaxed_in_r2scan": {"lattice_angstrom": [[0.0, 5.61, 0.0], [-6.478, 0.0, 0.0], [0.971, -1.666, 34.218]], "species": ["V", "V", "B", "V", "B", "V", "V", "B", "B", "O", "V", "V", "O", "V", "O", "O", "O", "Zn", "Zn", "Zn", "Zn", "O", "O", "O", "O", "Zn", "Zn", "Zn", "Zn", "O", "O", "O", "O", "Zn", "Zn", "Zn", "Zn", "O", "O", "O", "O", "Zn", "Zn", "Zn", "Zn", "O", "O", "O", "O", "Zn", "Zn", "Zn", "Zn", "O", "O", "O", "O", "Zn", "Zn", "Zn", "Zn", "O", "O", "O", "O", "Zn", "Zn", "Zn", "Zn", "O", "O", "O", "Zn", "Zn", "Zn", "Zn", "O", "O", "O", "O", "V", "O", "V", "O", "V", "B", "V", "B", "V", "V", "B", "V", "B", "V", "V", "B", "V", "B", "V", "V", "B", "V", "B", "V", "V", "B", "V", "B", "V", "V", "B", "V", "B"], "cartesian_positions_angstrom": [[-1.086, 0.208, -15.267], [-0.373, 3.016, -14.91], [-3.24, 5.421, -14.782], [-2.656, 1.999, -14.506], [-2.113, 4.246, -14.055], [-5.046, 1.026, -13.95], [-4.333, 3.742, -13.592], [-0.761, 1.383, -13.333], [-6.246, 2.707, -12.868], [-3.514, 2.128, -12.7], [-0.15, 4.891, -12.699], [-2.735, 0.236, -12.678], [-4.718, 5.28, -12.559], [-1.769, 2.969, -12.251], [-6.436, 5.498, -10.752], [-3.154, 0.152, -10.682], [-1.744, 2.826, -10.458], [-6.201, 1.931, -10.267], [-4.779, 4.503, -10.153], [-3.622, 2.002, -10.013], [-1.602, 4.829, -9.976], [-6.473, 1.866, -8.222], [-4.843, 4.685, -8.149], [-1.61, 4.689, -8.047], [-3.268, 1.869, -8.053], [-1.607, 2.775, -7.562], [-6.442, 0.033, -7.521], [-4.901, 2.822, -7.497], [-3.25, 5.613, -7.473], [-3.238, -0.0, -5.493], [-4.871, 2.811, -5.518], [0.007, 0.008, -5.533], [-1.614, 2.802, -5.549], [-4.862, 4.679, -4.907], [-0.01, 1.872, -4.91], [-1.609, 4.667, -4.927], [-3.237, 1.883, -4.924], [-4.858, 4.675, -2.929], [0.0, 1.87, -2.929], [-1.619, 4.675, -2.929], [-3.239, 1.87, -2.929], [-3.239, 0.0, -2.296], [-4.858, 2.805, -2.296], [0.0, 0.0, -2.296], [-1.619, 2.805, -2.296], [-3.239, 0.0, -0.316], [-4.858, 2.805, -0.316], [0.0, 0.0, -0.316], [-1.619, 2.805, -0.316], [-4.858, 4.675, 0.316], [0.0, 1.87, 0.316], [-1.619, 4.675, 0.316], [-3.239, 1.87, 0.316], [-4.858, 4.675, 2.296], [0.0, 1.87, 2.296], [-1.619, 4.675, 2.296], [-3.239, 1.87, 2.296], [-3.239, 0.0, 2.929], [-4.858, 2.805, 2.929], [0.0, 0.0, 2.929], [-1.619, 2.805, 2.929], [-3.239, -0.018, 4.895], [-4.862, 2.817, 4.925], [-0.0, 0.007, 4.904], [-1.581, 2.794, 4.931], [-4.867, 4.699, 5.545], [0.032, 1.843, 5.577], [-1.612, 4.685, 5.524], [-3.231, 1.857, 5.457], [-3.226, 1.844, 7.434], [-4.874, 4.738, 7.521], [-1.631, 4.675, 7.496], [-1.605, 2.779, 7.944], [-0.029, -0.072, 8.342], [-4.76, 2.846, 8.025], [-3.241, 5.627, 8.181], [-6.393, 1.804, 7.606], [-1.571, 2.508, 9.897], [-4.575, 3.378, 9.965], [-2.911, 5.766, 10.116], [0.152, 2.962, 10.521], [-0.471, 4.726, 10.159], [-2.219, 4.131, 11.016], [-5.63, 1.076, 11.015], [-1.767, 1.297, 11.371], [-4.438, 3.681, 11.394], [-3.967, 5.981, 11.712], [-3.356, 2.509, 12.18], [0.162, 5.014, 12.147], [-5.6, 2.132, 12.696], [-2.007, 5.301, 12.846], [-1.421, 3.142, 13.131], [-0.89, 0.959, 13.415], [-3.788, 4.153, 13.596], [-3.054, 1.334, 14.01], [-5.943, 3.799, 14.133], [-5.382, 5.956, 14.468], [-4.82, 2.537, 14.766], [-1.236, 4.95, 14.918], [-0.504, 2.148, 15.322], [-3.416, 5.323, 15.489], [-2.849, 3.15, 15.787], [-2.284, 0.966, 16.092], [-5.196, 4.155, 16.263], [-4.453, 1.348, 16.651], [-0.874, 3.777, 16.828], [-0.311, 5.955, 17.122], [0.246, 2.534, 17.434], [-2.655, 4.943, 17.574], [-1.921, 2.142, 17.98], [-4.833, 5.329, 18.177], [-4.26, 3.154, 18.472], [-3.699, 0.964, 18.732]]}}], "notes_on_the_results": {"notes": ["in cell 1 one or more of the contact's atoms have at least four O neighbours, as in their oxide, which the mixed layer's thickness can miss; the barrier is that of this reacted interface", "in cell 1 the two interfaces together hold much more O than the semiconductor's formula gives, as the search could add and remove atoms; a real contact with less O to draw on could have another barrier", "at electron barriers under 0.37 eV the Fermi level is inside r²SCAN's own conduction band, whose electrons may hold the barrier up", "a negative interface energy may mean that the two crystals gain by reacting, or may come from where a free chemical potential was put in its range. The barrier is that of the arrangements found, and another search could give a different one", "the search could add or remove atoms at the chemical potentials given, as if from a reservoir, and the interface energy includes what that gained; had the two crystals been their only source, with pure elements left over, the same cells would give 1.87 J/m², or less if those elements reacted in turn"]}, "run_times": ["structure search with the learned potential PET-MAD, 3 runs (113 to 204 atoms): 536 to 1,011 s each on 16 vCPUs (AMD EPYC, Intel Xeon).", "r²SCAN relaxation in our DFT code (113 atoms): 144 s on 16 vCPUs (AMD EPYC).", "r²SCAN single point in our DFT code (113 atoms): 244 s on 16 vCPUs (AMD EPYC)."]}